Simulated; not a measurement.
{"formula": "La3As2Se", "space_group": "Immm", "property": "optical response and colour of a metal", "method": {"name": "r²SCAN+rVV10", "program": "dft", "known_error": "In our tests on 21 metals, its reflectance near 633 nm missed the measured one by 4 percentage points in the median, but by 19 to 28 in copper, TiN and AuAl₂, and in an earlier test by 38 in VN."}, "notes": ["The spectrum is that of independent particles, without local fields or spin–orbit coupling. The free electrons' damping isn't calculated, but taken as 0.1 eV. The transitions between bands are smeared by 0.1 eV, and their lifetimes, which would smooth peaks and dips, are left out.", "A reflectance is a flat surface's at normal incidence, and the colour is that of its mirror reflection in daylight. They and ε are means over polarisations. The film is free-standing and has that mean ε, and the sunlight is AM1.5G. The sphere is far smaller than the wavelength, and a value for a range is a mean over photon energy.", "r²SCAN+rVV10 misplaces the f levels of La, so the transitions from or to them are unreliable.", "The lowest plasmon is taken as the first energy at which ε₁ rises through zero with an ε₂ under 2, or under 5 if that zero is sharp. The strongest peak of energy loss can lie far higher."], "values": {"unscreened_plasma_energy_of_free_electrons_eV": 3.69, "least_unscreened_plasma_energy_over_polarisations_eV": 3.61, "polarisation_of_plasmon_and_onset": "none, as they are those of the mean ε", "lowest_plasmon_eV": 1.21, "interband_onset_eV": null, "width_of_clear_window_above_plasmon_eV": 0.51, "reflectance_percent": {"450 nm": 28, "550 nm": 30, "633 nm": 28, "650 nm": 27}, "permittivity_at_633_nm": {"ε1": 9.5, "ε2": 3.9}, "interband_ε2": {"0.5 eV": 0.72, "0.75 eV": 0.22, "1 eV": 0.12, "1.25 eV": 0.09, "1.5 eV": 0.08, "2 eV": 4.2, "3 eV": 5.8, "5 eV": 8.3}, "colour_CIELAB": {"L*": 62, "a*": -2, "b*": 2, "C*": 3}, "sunlight_absorbed_by_an_opaque_piece_percent": 64, "daylight_through_a_10_nm_film_percent": 52, "width_of_hyperbolic_range_eV": 0.0, "absorption_of_a_small_sphere_in_water_um2_per_um3": {"400 to 700 nm": 9.0, "700 to 1350 nm": 14}, "mean_interband_ε2_from_800_to_2500_nm": 0.19}, "structure": {"cell": {"a": 4.343, "b": 6.139, "c": 13.034}, "sites": [["La", "2a", 0, 0, 0], ["La", "4i", 0, 0, 0.3288], ["As", "4j", 0.5, 0, 0.1656], ["Se", "2d", 0.5, 0, 0.5]], "relaxed_in": "r²SCAN+rVV10", "starting_structure": "a calculated one from the Alexandria database"}, "ground_state": {"method": "r²SCAN+rVV10", "program": "dft", "energy_above_hull_meV_per_atom": 0, "magnetic_order": "none"}, "notes_on_the_results": {"notes": ["The free electrons' plasma energy is 3.69 eV (3.6 along a, 3.8 along b and 3.7 along c). With the transitions between bands, the lowest plasmon lies at 1.21 eV, where the mean ε₁ rises through zero and ε₂, with the free electrons' part, is 0.87. By axis, the lowest plasmons are: 1.20 eV along a, 1.20 eV along b and 1.21 eV along c.", "Up to 8 eV, the mean ε₂ of the transitions between bands has local peaks of 9.3 at 4.2 eV and 9.6 at 6.3 eV. It is already over 1 at 0.3 eV, the lowest energy that is looked at, so no onset is given. But it falls under 1 higher up. Counting only energies below 5 eV, it stays there longest from 0.46 eV, and that stretch ends at 1.72 eV. It stays under 1 from the plasmon up to 1.72 eV, which is a clear window of 0.51 eV.", "Between 0.5 and 5 eV, a small sphere of it in water absorbs with its most prominent peak at 1.05 eV, where its cross-section for each volume is 87 μm² per μm³ and ε is −3.3 + 1.2i. The sphere's plasmon needs ε₁ near −3.5 and a small ε₂.", "From 6.30 eV to 6.40 eV, ε₁ is negative for one polarisation and positive for another. But to count as hyperbolic it has to be larger in size than ε₂ in both, and no such range is 0.05 eV wide. Within that stretch it comes nearest at 6.34 eV, where ε is −0.41 + 10i along a, 0.34 + 8.9i along b and 0.03 + 9.5i along c."]}, "run_times": {"this_property": ["r²SCAN+rVV10 single point with independent-particle optics (6 atoms, 360 k-points, 84 empty bands, k·p interpolation between the k-points): 40 min on 4 vCPUs (AMD EPYC)."]}}